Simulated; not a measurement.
{"formula": "MoPt14Zn", "space_group": "P4/mmm", "property": "plasma frequency and Fermi velocity", "method": {"name": "r²SCAN", "program": "The DFT code and BoltzTraP2 26.3.1", "known_error": "In our tests on 28 metals, its plasma frequencies missed the measured ones by 13% in the median and were mostly too high, most of all in the magnets Fe and FeSn, at 1.7 and 2.6 times the measured."}, "notes": ["BoltzTraP2 interpolated the bands from 224 irreducible k-points. The sums over the Fermi surface are at 300 K, without spin–orbit coupling. The plasma frequency is Drude's, unscreened. All electrons are taken to have one mean free path λ, which isn't calculated. Correlations that make electrons heavier are left out."], "values": {"plasma_frequency_eV": 3.98, "rms_fermi_velocity_1e5_m_per_s": 2.98, "resistivity_times_mean_free_path_1e-16_ohm_m2": 10.5, "lowest_plasma_frequency_eV": 3.22, "highest_plasma_frequency_eV": 4.31, "resistivity_times_mean_free_path_along_best_axis_1e-16_ohm_m2": 9.31, "resistivity_times_mean_free_path_along_worst_axis_1e-16_ohm_m2": 13.9}, "structure": {"cell": {"a": 5.532, "c": 7.913}, "sites": [["Mo", "1a", 0, 0, 0], ["Pt", "1b", 0, 0, 0.5], ["Pt", "1d", 0.5, 0.5, 0.5], ["Pt", "2e", 0, 0.5, 0.5], ["Pt", "2f", 0, 0.5, 0], ["Pt", "8r", 0.2488, 0.2488, 0.2425], ["Zn", "1c", 0.5, 0.5, 0]], "relaxed_in": "r²SCAN", "starting_structure": "a calculated one from the Alexandria database"}, "ground_state": {"method": "r²SCAN", "program": "dft", "energy_above_hull_meV_per_atom": 20, "magnetic_order": "none"}, "notes_on_the_results": {"notes": ["The plasma frequency is 4.31 eV in the ab plane and 3.22 along c, with a root mean square of 3.98. On their own k-mesh, these sums have 1.03 states per eV and atom at the Fermi level.", "The resistivity times λ is 9.31 × 10⁻¹⁶ Ω m² in the ab plane and 13.9 along c, with a harmonic mean of 10.5."]}, "run_times": {"this_property": ["r²SCAN single point with band energies, 5 runs (16 atoms, 245 k-points): from 15 s (bands at 40 k-points) to 52 s (bands at 320 k-points) on 16 vCPUs (Intel Xeon), summing to 2.8 min.", "BoltzTraP2, band interpolation and Boltzmann transport, 3 runs (16 atoms, 16 bands): from 3 s (40 irreducible k-points) to 6 s (224 irreducible k-points) on 4 vCPUs (AMD EPYC), summing to 13 s.", "Together these used 45 vCPU-minutes."]}}